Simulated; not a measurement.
{"material": "amorphous SiO₂/largely crystalline HfO₂ with an oxide layer of 75% Tc and 25% Zr", "family": "dipole layers between amorphous silica and largely crystalline hafnia", "design": {"dopant": "Tc", "codopant": "Zr", "share": 25}, "added_cations_1e14_per_cm2": {"Tc": 5.44, "Zr": 1.81}, "method": "Learned potentials made this structure. NEP89 quenched the two films, and PET-MAD relaxed them, and then, with every mass set to 25 u, melted the middle of the stack at 5000 K, held it at 3200 K for 4.5 ps, cooled it to 1400 K in 9 ps and then to 100 K, and relaxed it. r²SCAN at 500 eV (PAW, Γ point, dipole correction) then relaxed it for up to 12 steps, towards 0.12 eV/Å. Atoms tagged 0 stayed where the potentials put them, and those tagged 2 moved as one body. The undoped stacks' and crystalline oxides' values were calculated beforehand in the DFT code, with the same PAW files. A threshold shift is the vacuum step of a blank, which is the same stack with a layer of HfO₂, less this stack's. In trials with Tc alone, no chain of bonds joined the silica to the hafnia in 8 of 11 cells. The shift of such a cell is that of two separate faces with the oxide between them, and not of a bonded gate stack.", "check_against_measurements": "This method missed its check: for six elements, differences between mean shifts were 0.32 V off, where 0.25 was allowed and predicting no change gives 0.44. That supports a large change's direction, and not its size. The other quantities are unchecked. No measured shift was compared for Tc. No measured shift was compared for Zr.", "limits": "There is no silicon channel, gate metal or fixed charge, and the layer was put at the interface by hand. The potentials have no explicit long-range electrostatics. PET-MAD's energies favour large dipoles more than r²SCAN's do, so it probably exaggerates differences between layers. The slab's free faces can set its gap. The melt's height is fixed by an assumed volume for each oxide, which the added thickness mostly repeats.", "note": "This is one small glass. Its step scatters from glass to glass by 0.6 to 1.2 V, depending on the layer, so only the mean of many is a prediction. A state's shares are as the DFT code divides it among the atoms, and another division would give other shares.", "zero_of_the_shifts": "The blank only adds HfO₂ to HfO₂, which should shift nothing, yet its vacuum step lies 0.26 ± 0.05 V from that of the stack with no layer, for an unknown cause. So the zero of these shifts is unsure by about that much, and those from the blank were mostly more negative than the measured ones. This layer's mean shift is negative from the blank and positive from the stack with no layer, so the calculation doesn't show which way it moves a threshold.", "left_out_of_the_mean_because": "the gap was under 0.2 eV", "r2SCAN": {"vacuum_step_hafnia_less_silica_eV": 0.584, "slab_gap_eV": 0.031, "highest_filled_state_shares": {"O": 0.96, "Si": 0.0, "Hf": 0.04, "Tc": 0.0, "Zr": 0.0}, "lowest_empty_state_shares": {"O": 0.46, "Si": 0.01, "Hf": 0.0, "Tc": 0.52, "Zr": 0.0}, "threshold_shift_V": -2.583, "largest_force_left_eV_per_angstrom": 0.162, "dopants": {"Tc": {"effective_coordination_number": 3.9, "oxygen_bond_angstrom": 1.724, "share_of_its_oxygens_on_Si": 0.12, "share_of_its_oxygens_on_Hf": 0.29}, "Zr": {"effective_coordination_number": 4.72, "oxygen_bond_angstrom": 2.061, "share_of_its_oxygens_on_Si": 0.09, "share_of_its_oxygens_on_Hf": 0.73}}, "Si_O_Si_bridges": 46, "oxygens_on_one_Si": 4, "O_O_bonds": 0}, "structure_from_the_learned_potentials": {"cell_angstrom": [10.5, 10.5, 32.0], "elements": "O O O O Si O O Si O O O Si O O Si O O Si O O O O O O O O O O Si O Si O Si O O Si O Si O O O O Si O Si O O Si O O Si Si Si O O Si O O O O O Si Si O Si Si O Si Si Si O O O O O O O O O O O Hf Hf O Hf Hf O O O O O O O O O O O O O Hf O Hf O Hf O O O Hf O O O O Hf O O O O O Hf O Hf O Hf Hf Hf Hf Hf Hf Hf Hf O O O Hf Hf O O Hf O O O Hf O Hf O Tc O O O Zr O Zr O O O O O Tc O O O O O Tc O O O O O O O O Tc Tc O O Tc", "tags": "101111010100111100110011010010011000100010010101010101110000000101001001112111112221212111222121222222121211122211112212112111112122122222221112111111111111111111111111111111111", "positions_angstrom": [[1.131, 2.04, 9.979], [8.316, 8.392, 5.661], [5.612, 3.386, 11.364], [2.039, 0.813, 12.07], [1.611, 2.3, 11.505], [9.094, 4.859, 12.472], [6.318, 6.711, 5.483], [4.196, 3.427, 10.513], [1.421, 1.264, 5.737], [6.392, 0.94, 10.558], [6.534, 1.057, 6.162], [5.37, 5.598, 6.174], [4.432, 9.69, 10.548], [4.202, 4.792, 9.641], [9.016, 9.068, 11.683], [0.281, 2.848, 12.266], [9.181, 1.003, 5.803], [1.27, 0.757, 9.034], [8.24, 6.058, 20.09], [8.083, 2.447, 12.017], [0.269, 9.429, 5.937], [5.67, 9.144, 5.969], [9.187, 7.594, 12.335], [3.482, 7.38, 9.54], [2.613, 5.385, 7.778], [6.964, 6.351, 11.986], [7.86, 4.992, 8.339], [8.038, 2.604, 7.52], [5.73, 6.78, 12.951], [3.978, 0.631, 5.938], [2.709, 4.539, 6.393], [9.052, 6.207, 10.23], [3.759, 8.238, 10.916], [3.137, 3.019, 6.691], [5.168, 0.045, 8.235], [8.206, 8.943, 8.562], [1.376, 9.904, 9.864], [0.126, 0.5, 6.32], [1.202, 4.577, 5.801], [2.591, 0.856, 8.107], [2.848, 3.358, 11.458], [9.595, 8.329, 7.983], [6.825, 8.054, 6.244], [4.577, 7.264, 11.919], [2.78, 1.459, 6.606], [4.19, 1.937, 9.805], [8.992, 4.563, 5.999], [8.558, 6.218, 11.777], [10.44, 6.802, 6.009], [4.425, 1.766, 17.888], [10.389, 5.257, 6.482], [1.466, 9.893, 11.486], [3.793, 6.082, 8.618], [10.427, 9.784, 11.932], [9.412, 3.657, 10.136], [6.54, 2.084, 11.706], [3.939, 5.173, 5.506], [8.042, 10.459, 7.996], [7.034, 8.044, 7.873], [0.086, 0.824, 7.933], [4.993, 6.322, 7.575], [9.786, 8.22, 6.368], [7.77, 4.099, 6.989], [8.358, 9.035, 10.196], [9.235, 4.966, 9.208], [5.01, 0.514, 9.765], [6.305, 4.276, 6.331], [5.329, 0.082, 6.612], [9.358, 3.427, 11.744], [7.97, 1.132, 6.884], [10.423, 5.112, 8.116], [2.413, 8.621, 11.775], [0.121, 6.778, 18.4], [7.02, 6.831, 22.13], [5.677, 7.093, 26.463], [9.589, 7.129, 22.784], [4.514, 0.117, 22.75], [9.563, 3.696, 22.953], [0.949, 2.219, 21.428], [3.397, 7.691, 20.06], [8.44, 1.842, 24.701], [1.72, 8.839, 26.089], [4.306, 0.09, 24.99], [7.485, 1.506, 21.687], [9.554, 3.592, 24.99], [5.388, 5.265, 22.331], [5.718, 5.336, 24.507], [4.518, 3.512, 22.839], [9.947, 0.142, 15.565], [2.674, 6.792, 17.423], [8.119, 7.088, 26.515], [2.868, 0.09, 26.514], [3.191, 5.34, 24.702], [4.976, 2.171, 20.47], [0.427, 7.092, 26.461], [7.077, 4.336, 22.148], [5.677, 3.589, 26.465], [0.47, 8.838, 24.504], [2.868, 3.589, 26.517], [1.719, 5.339, 26.089], [8.119, 0.089, 26.514], [6.972, 8.838, 26.091], [0.908, 0.139, 18.085], [1.72, 1.837, 26.09], [9.712, 10.477, 22.871], [0.468, 5.34, 24.503], [0.773, 8.408, 16.171], [3.633, 8.76, 21.941], [6.229, 7.346, 19.14], [3.191, 1.841, 24.701], [8.442, 8.839, 24.7], [8.439, 5.341, 24.699], [1.473, 6.903, 20.31], [0.501, 8.667, 20.334], [4.867, 5.153, 20.324], [3.572, 10.386, 19.899], [8.118, 3.591, 26.517], [5.718, 1.832, 24.508], [3.967, 3.482, 19.342], [0.467, 1.831, 24.505], [8.432, 4.773, 18.542], [9.754, 0.835, 20.239], [6.97, 1.838, 26.092], [4.375, 6.456, 18.685], [7.959, 1.779, 19.691], [0.746, 3.735, 19.909], [5.557, 1.785, 22.347], [8.854, 5.33, 21.968], [4.305, 3.591, 24.994], [9.61, 1.874, 22.191], [2.868, 7.089, 26.515], [5.719, 8.837, 24.507], [7.164, 3.294, 18.735], [9.556, 0.09, 24.988], [6.971, 5.339, 26.092], [3.191, 8.84, 24.7], [0.428, 3.592, 26.459], [4.306, 7.092, 24.991], [5.678, 0.091, 26.463], [0.427, 0.09, 26.461], [1.936, 10.074, 21.916], [0.235, 8.773, 22.376], [2.421, 5.013, 19.545], [9.556, 7.09, 24.988], [8.82, 1.299, 17.775], [4.842, 2.005, 14.505], [8.5, 8.132, 15.088], [4.634, 9.589, 17.565], [9.148, 3.344, 20.489], [5.816, 5.271, 16.143], [5.696, 8.844, 21.14], [1.326, 0.554, 20.244], [10.24, 4.06, 18.255], [6.485, 0.262, 19.16], [4.273, 0.652, 15.298], [8.323, 8.838, 20.53], [5.752, 3.028, 15.555], [1.013, 6.902, 16.904], [7.63, 5.345, 16.819], [0.585, 5.705, 15.808], [4.588, 4.562, 17.736], [6.056, 8.231, 13.748], [3.517, 2.887, 14.002], [7.461, 9.196, 14.345], [8.018, 9.886, 12.72], [9.05, 9.09, 17.666], [5.885, 1.457, 13.089], [5.203, 6.901, 16.897], [2.231, 2.364, 19.334], [5.486, 5.724, 14.114], [0.285, 5.402, 20.995], [1.901, 7.521, 22.184], [9.862, 10.499, 17.252], [7.014, 7.807, 20.657], [6.941, 10.384, 15.403], [4.42, 7.089, 22.817], [4.793, 0.298, 18.708]]}, "structure_after_r2SCAN": {"cell_angstrom": [10.5, 10.5, 32.0], "elements": "O O O O Si O O Si O O O Si O O Si O O Si O O O O O O O O O O Si O Si O Si O O Si O Si O O O O Si O Si O O Si O O Si Si Si O O Si O O O O O Si Si O Si Si O Si Si Si O O O O O O O O O O O Hf Hf O Hf Hf O O O O O O O O O O O O O Hf O Hf O Hf O O O Hf O O O O Hf O O O O O Hf O Hf O Hf Hf Hf Hf Hf Hf Hf Hf O O O Hf Hf O O Hf O O O Hf O Hf O Tc O O O Zr O Zr O O O O O Tc O O O O O Tc O O O O O O O O Tc Tc O O Tc", "tags": "101111010100111100110011010010011000100010010101010101110000000101001001112111112221212111222121222222121211122211112212112111112122122222221112111111111111111111111111111111111", "positions_angstrom": [[1.116, 2.045, 9.962], [8.316, 8.392, 5.661], [5.582, 3.397, 11.345], [1.998, 0.813, 12.052], [1.578, 2.303, 11.492], [9.068, 4.866, 12.457], [6.318, 6.711, 5.483], [4.173, 3.446, 10.502], [1.421, 1.264, 5.737], [6.347, 0.953, 10.561], [6.534, 1.057, 6.162], [5.37, 5.598, 6.174], [4.34, 9.743, 10.504], [4.195, 4.821, 9.648], [8.944, 9.082, 11.713], [0.246, 2.842, 12.25], [9.181, 1.003, 5.803], [1.27, 0.757, 9.034], [7.718, 6.312, 19.837], [8.045, 2.456, 12.003], [0.269, 9.429, 5.937], [5.67, 9.144, 5.969], [9.108, 7.598, 12.352], [3.422, 7.418, 9.456], [2.613, 5.385, 7.778], [6.93, 6.298, 11.863], [7.86, 4.992, 8.339], [8.038, 2.604, 7.52], [5.698, 6.8, 12.803], [3.978, 0.631, 5.938], [2.709, 4.539, 6.393], [9.083, 6.214, 10.22], [3.701, 8.271, 10.841], [3.137, 3.019, 6.691], [5.168, 0.045, 8.235], [8.206, 8.943, 8.562], [1.347, 9.905, 9.856], [0.126, 0.5, 6.32], [1.202, 4.577, 5.801], [2.591, 0.856, 8.107], [2.809, 3.364, 11.414], [9.595, 8.329, 7.983], [6.825, 8.054, 6.244], [4.572, 7.284, 11.749], [2.78, 1.459, 6.606], [4.173, 1.976, 9.756], [8.992, 4.563, 5.999], [8.531, 6.22, 11.75], [10.44, 6.802, 6.009], [3.891, 1.919, 17.584], [10.389, 5.257, 6.482], [1.418, 9.886, 11.483], [3.793, 6.082, 8.618], [10.382, 9.77, 11.916], [9.391, 3.655, 10.13], [6.503, 2.099, 11.707], [3.939, 5.173, 5.506], [8.042, 10.459, 7.996], [7.034, 8.044, 7.873], [0.086, 0.824, 7.933], [4.993, 6.322, 7.575], [9.786, 8.22, 6.368], [7.77, 4.099, 6.989], [8.324, 9.033, 10.196], [9.235, 4.966, 9.208], [4.975, 0.545, 9.751], [6.305, 4.276, 6.331], [5.329, 0.082, 6.612], [9.323, 3.432, 11.742], [7.97, 1.132, 6.884], [10.423, 5.112, 8.116], [2.376, 8.616, 11.744], [-0.462, 6.848, 17.978], [6.478, 7.056, 21.877], [5.18, 7.286, 26.131], [9.079, 7.322, 22.472], [4.007, 0.32, 22.423], [9.093, 3.878, 22.629], [0.424, 2.376, 21.12], [2.941, 7.863, 19.785], [7.943, 2.035, 24.368], [1.223, 9.032, 25.757], [3.809, 0.283, 24.658], [6.982, 1.724, 21.346], [9.057, 3.785, 24.658], [4.9, 5.456, 22.02], [5.221, 5.53, 24.175], [4.02, 3.7, 22.499], [9.062, -0.071, 15.205], [2.167, 7.112, 17.296], [7.622, 7.281, 26.183], [2.37, 0.283, 26.182], [2.694, 5.533, 24.369], [4.48, 2.32, 20.12], [-0.07, 7.285, 26.129], [6.59, 4.538, 21.838], [5.18, 3.782, 26.132], [-0.028, 9.031, 24.172], [2.371, 3.782, 26.185], [1.222, 5.532, 25.757], [7.622, 0.282, 26.181], [6.475, 9.032, 25.758], [0.296, 0.354, 17.614], [1.223, 2.031, 25.757], [9.206, 10.673, 22.533], [-0.029, 5.533, 24.171], [0.271, 8.515, 15.821], [3.145, 8.956, 21.641], [5.75, 7.597, 18.839], [2.694, 2.034, 24.368], [7.945, 9.032, 24.368], [7.942, 5.534, 24.367], [1.003, 7.097, 20.0], [0.002, 8.836, 19.964], [4.395, 5.332, 20.01], [3.046, 10.575, 19.618], [7.621, 3.784, 26.185], [5.221, 2.025, 24.175], [3.46, 3.671, 19.034], [-0.03, 2.024, 24.173], [8.038, 5.002, 18.305], [9.246, 1.075, 19.849], [6.473, 2.031, 25.759], [3.944, 6.661, 18.415], [7.45, 2.02, 19.366], [0.259, 3.902, 19.622], [5.05, 1.977, 22.024], [8.37, 5.52, 21.69], [3.808, 3.784, 24.661], [9.075, 2.058, 21.875], [2.371, 7.282, 26.182], [5.222, 9.031, 24.175], [6.71, 3.549, 18.39], [9.059, 0.284, 24.656], [6.474, 5.533, 25.759], [2.694, 9.033, 24.368], [-0.07, 3.785, 26.127], [3.809, 7.285, 24.658], [5.181, 0.284, 26.131], [-0.07, 0.283, 26.129], [1.408, 10.264, 21.582], [-0.305, 8.961, 22.032], [1.93, 5.163, 19.269], [9.059, 7.284, 24.656], [8.193, 1.41, 17.378], [4.689, 2.05, 14.439], [8.14, 7.952, 15.214], [4.166, 9.736, 17.367], [8.636, 3.59, 20.176], [5.448, 5.387, 15.951], [5.183, 9.052, 20.844], [0.834, 0.753, 19.932], [9.787, 4.165, 17.945], [5.999, 0.479, 18.889], [4.014, 0.685, 15.11], [7.843, 9.042, 20.36], [5.57, 3.01, 15.551], [0.57, 7.038, 16.589], [7.258, 5.59, 16.584], [0.392, 5.792, 15.48], [4.094, 4.733, 17.445], [6.1, 8.222, 13.555], [3.433, 2.997, 13.883], [7.394, 9.204, 14.409], [7.969, 9.901, 12.742], [8.542, 9.215, 17.646], [5.82, 1.504, 13.091], [4.746, 7.026, 16.581], [1.732, 2.513, 19.026], [5.309, 5.722, 13.899], [-0.24, 5.612, 20.637], [1.374, 7.712, 21.852], [9.213, 10.576, 16.957], [6.524, 8.008, 20.397], [6.475, 10.191, 15.404], [3.906, 7.28, 22.491], [4.299, 0.492, 18.458]]}, "run_times": ["melt and quench of 2 cells with the learned potential PET-MAD, 64 runs (177 atoms): 2,389 to 5,946 s each on 4 vCPUs (AMD EPYC, Intel Xeon).", "r²SCAN relaxation, 128 runs (177 atoms): 175 to 1,146 s each on 16 vCPUs (AMD EPYC, Intel Xeon).", "HSE06 single point, 2 runs (177 atoms): 829 to 1,433 s each on 16 vCPUs (AMD EPYC, Intel Xeon)."]}